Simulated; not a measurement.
{"formula": "CsLiF2", "space_group": "C2/c", "property": "elastic stiffness", "method": {"name": "r²SCAN, from the stresses under strains of about 1% with the atoms relaxed, at 0 K", "program": "dft", "known_error": "In our tests of r²SCAN on semiconductors and insulators without moments, the bulk modulus was typically 6% from the measured one (167 crystals), and the shear modulus 4%, mostly too high (57)."}, "notes": ["The constants are the independent ones, in Voigt's notation, with x along a and y in the plane of a and b.", "The first three moduli are a polycrystal's, as Hill's means of Reuss's and Voigt's bounds, and they give the sound speeds and the Debye temperature. The hydrostatic bulk modulus is a single crystal's, in the limit of zero pressure. The minimum conductivity is Cahill's estimate of what vibrations alone would carry in the same solid fully disordered, at high temperature, and isn't the crystal's.", "An elastically stable crystal can still have unstable vibrations.", "The remaining notes are on the crystal's structure and ground state.", "The gap of a halide in r²SCAN is typically 25 to 35% too narrow, by our tests."], "values": {"bulk_modulus_GPa": 32.5, "shear_modulus_GPa": 11.8, "young_modulus_GPa": 31.5, "poisson_ratio": 0.34, "elastically_stable": true, "elastic_constants_GPa": {"C11": 70.7, "C12": 14.8, "C13": 22.0, "C22": 46.6, "C23": 21.4, "C33": 64.6, "C44": 6.9, "C55": 9.6, "C66": 8.3, "C15": -3.5, "C25": 2.9, "C35": -3.3, "C46": 0.0}, "density_g_per_cm3": 4.17, "hydrostatic_bulk_modulus_GPa": 31.9, "bulk_modulus_bounds_GPa": [31.9, 33.1], "shear_modulus_bounds_GPa": [10.3, 13.2], "universal_anisotropy_index": 1.4, "bulk_over_shear_modulus": 2.76, "young_moduli_along_x_y_z_GPa": [60.7, 36.7, 49.8], "linear_compressibilities_along_x_y_z_per_TPa": [8.68, 15.2, 7.56], "longitudinal_sound_speed_km_per_s": 3.4, "transverse_sound_speed_km_per_s": 1.68, "mean_sound_speed_km_per_s": 1.88, "debye_temperature_K": 215, "minimum_lattice_thermal_conductivity_W_per_m_K": 0.55}, "structure": {"cell": {"a": 5.999, "b": 11.65, "c": 8.116, "beta": 93.58}, "sites": [["Cs", "8f", 0.239, 0.0919, 0.4305], ["Li", "8f", 0.2466, 0.2005, 0.8613], ["F", "4e", 0, 0.3219, 0.25], ["F", "4e", 0, 0.8637, 0.25], ["F", "8f", 0.2264, 0.356, 0.9231]], "relaxed_in": "r²SCAN", "starting_structure": "a measured one from the Crystallography Open Database"}, "ground_state": {"method": "r²SCAN", "program": "dft", "energy_above_hull_meV_per_atom": 0, "magnetic_order": "none"}, "run_times": {"this_property": ["r²SCAN relaxation in a fixed cell for the elastic constants, 9 runs (16 atoms, 72 k-points): from 6 s (1 step) to 16 s (4 steps) on 16 vCPUs (AMD EPYC), summing to 1.7 min."]}}